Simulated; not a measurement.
{"formula": "VPt8", "space_group": "I4/mmm", "property": "phonon-limited electrical resistivity", "method": {"name": "An attempt at harmonic phonons and their coupling to the electrons by linear response in r²SCAN, without spin–orbit coupling, and then at the Boltzmann equation, whose result our own script scales to the converged plasma energy", "program": "dft", "known_error": "In our tests it gave 0.35 to 1.6 times the measured resistivities of 37 compounds, and typically 0.85 times."}, "notes": ["The DFT code relaxed the crystal again in r²SCAN, where its volume is the same. Linear response gave its harmonic phonons and their coupling to the electrons, on a mesh that stands for a supercell 12 Å wide. The electrons' smearing of 0.4 eV, with which the phonons were calculated, can hide a weak charge-density wave. For the sums over the Fermi surface, the phonons and their coupling were interpolated onto a much denser mesh.", "Spin fluctuations are left out, and if they are strong here they would add to the resistivity. Spin–orbit coupling is left out, which may matter with Pt."], "caution": "Some of these results are doubtful; see the notes after them.", "structure": {"cell": {"a": 8.335, "c": 3.881}, "sites": [["V", "2a", 0, 0, 0], ["Pt", "8h", 0.3393, 0.3393, 0], ["Pt", "8i", 0.3283, 0, 0]], "relaxed_in": "r²SCAN", "starting_structure": "a calculated one from the Materials Project"}, "values": {"resistivity_300K_microohm_cm": null}, "ground_state": {"method": "r²SCAN", "program": "dft", "energy_above_hull_meV_per_atom": 0, "magnetic_order": "ferromagnetic", "kind_of_order_is_decided_in_this_method": false}, "notes_on_the_results": {"notes": ["No value is given. The ground state has moments, which a run in PBEsol didn't keep, and this calculation is of the crystal without them.", "The run's numbers follow all the same. They may be far off.", "By the Boltzmann equation, phonons give a perfect crystal 15.8 μΩ cm at 300 K, as the inverse of its mean conductivity. It is 16.3 in the plane of a and b, and 14.8 along c.", "Carriers, in r²SCAN: a plasma energy of 5.39 eV, 1.02 states per eV per atom at the Fermi level, and a root mean square speed of 0.40 × 10⁶ m/s. The plasma energy is a root mean square over directions. It is 5.28 in the plane of a and b, and 5.61 along c.", "Scattering: λ = 0.39, and λ_tr = 0.41 with each collision counted by how much it turns the current. Half of λ_tr comes from phonons under 12.6 meV. The lifetime, by Drude's formula, is 10.7 fs.", "In μΩ cm, the resistivity is 1207 λ_tr over the square of the plasma energy in eV, times 0.98 for how fully 300 K excites the phonons, and times 0.96 for the rest: the current favours the states that scatter least, and the bands change within kT of the Fermi level. With only the temperature and the phonons' excitation changed, as in Ziman's formula, it rises by 0.350% per K at 300 K, and falls to 2.97 μΩ cm at 77 K, where that formula errs high. Half of the resistivity at 77 K comes from phonons under 11.1 meV.", "The mean free path, weighted by the current, is 6.00 nm. A square wire 8 nm wide along c, the best of three directions at right angles, would have 24.5 μΩ cm, if its walls scatter every electron diffusely. Wires in other directions may differ: in our two tests on cubic metals, they gave up to 7% more in NiAl, and about twice as much in ReO₃.", "By Drude's formula, the resistivity is scaled from the plasma energy on the Fermi surface's mesh to the converged one. The mean free path isn't scaled, and its change with the mesh isn't given. With an eighth of the points on the mesh for the Fermi surface, the resistivity comes out 2% lower, and the wire's differs by 1%. The full mesh's density of states is within 3% of the converged one. The phonons' own mesh wasn't refined. The phonons were calculated directly at none of the wavevectors that would double the primitive cell, so an instability there could be missed.", "The remaining notes are on the crystal's structure and ground state.", "The magnetic order is undecided, since the lowest states are too close to rank with confidence. DFT often gives a metal weak moments that the real one lacks, so this one's may not be real."]}, "run_times": {"this_property": ["r²SCAN single point, 2 runs (9 atoms): 7 s (81 k-points) and 17 s (648 k-points) on 4 vCPUs (AMD EPYC).", "r²SCAN relaxation (9 atoms, 320 k-points, 5 steps): 19 s on 4 vCPUs (AMD EPYC).", "r²SCAN DFPT electron–phonon coupling with its ground state, Boltzmann resistivity and Eliashberg equations (9 atoms, 9×9×9 k-mesh, 3×3×3 q-mesh, 22×22×22 fine k- and q-mesh): 60 min on 60 vCPUs (AMD EPYC).", "Together these used 60 vCPU-hours."]}}